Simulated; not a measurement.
{"formula": "MgCrSi2O6", "space_group": "C2/c", "property": "band gap and magnetic moments under pressure", "method": {"name": "r²SCAN+U (U = 1 eV on Cr), from cells of slightly less and more volume with the shape and atoms relaxed, at 0 K", "program": "dft", "known_error": "In our tests of r²SCAN on nine mostly stiff crystals without moments, the gap's dE/d ln V was on average 1.0 eV from the measured one and its dE/dP 7 meV per GPa, though a soft crystal's error per GPa can be many times that, and those tests say nothing of a magnet's slopes."}, "notes": ["The remaining notes are on the crystal's structure and ground state.", "In our tests on oxides, the gap in r²SCAN with a U missed measured ones by 0.5 eV on average, and was about as often too wide as too narrow.", "r²SCAN+U can choose the wrong magnetic order, or give one to a crystal that really has none."], "caution": "Some of these results are doubtful; see the notes after them.", "structure": {"cell": {"a": 9.803, "b": 8.918, "c": 5.321, "beta": 110.48}, "sites": [["Mg", "4e", 0, 0.0953, 0.25], ["Cr", "4e", 0, 0.7335, 0.25], ["Si", "8f", 0.2041, 0.4109, 0.2281], ["O", "8f", 0.1201, 0.0866, 0.6525], ["O", "8f", 0.125, 0.2513, 0.1462], ["O", "8f", 0.144, 0.5043, 0.9426]], "relaxed_in": "r²SCAN+U (U = 1 eV on Cr)", "starting_structure": "a calculated one from the Alexandria database"}, "values": {"gap_slope_with_pressure_meV_per_GPa": 4.0, "gap_slope_with_log_volume_eV": -0.4, "least_direct_gap_slope_with_log_volume_eV": -0.4, "log_moment_slope_with_log_volume": 0.04, "hydrostatic_bulk_modulus_GPa": 102}, "measured": ["Measured: bulk modulus 133 GPa (clinopyroxene HP-C2/c, high-pressure phase)."], "ground_state": {"method": "r²SCAN+U", "program": "dft", "energy_above_hull_meV_per_atom": 43, "band_gap_eV": 2.05, "magnetic_order": "antiferromagnetic"}, "notes_on_the_results": {"notes": ["With 2% less and more volume (steps of 0.02 in ln V), and the shape and atoms relaxed, in the same magnetic order, the pressure changes by +2.10 and −1.97 GPa, which is a bulk modulus of 102 GPa. Each 1% of volume changes a by 0.49%, b by 0.38% and c by 0.28%, and the angles too.", "The r²SCAN+U gap changes by +8 meV when squeezed and by −8 meV when stretched, so dE/d ln V is −0.40 eV and dE/dP is 4.0 meV per GPa.", "The gap stays direct, so the least direct gap has nearly the same slope.", "The integral of the spin density's size, which is 0.41 μB per atom, changes by −0.08% when squeezed and by +0.08% when stretched, so d ln m/d ln V is 0.04.", "A slope of under 1 eV in the volume is within the method's error, so even its sign is unsure.", "The remaining notes are on the crystal's structure and ground state.", "Another structure of this formula, one from the Materials Project in space group Pbca, lies 5 meV per atom below the crystal.", "The lowest calculated mixture of competing phases rests on the fitted energy of Cr, with which that metal's compounds are usually off by 0.1 eV for each of its atoms, and seldom by over 0.3. Alloys and other metal-rich compounds of Cr are left out in r²SCAN+U, and one of them might lower the mixture."]}, "run_times": {"this_property": ["r²SCAN+U relaxation in a fixed cell, 9 runs (20 atoms, 175 k-points, spin-polarised): from 34 s (2 steps) to 86 s (5 steps) on 16 vCPUs (AMD EPYC), summing to 8.6 min.", "r²SCAN+U single point with band energies, 3 runs (20 atoms, 175 k-points, spin-polarised): from 30 s (bands at 59 k-points) to 33 s (bands at 60 k-points) on 16 vCPUs (AMD EPYC), summing to 95 s.", "Together these used 2.7 vCPU-hours."]}}